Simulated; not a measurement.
{"formula": "MoSeS", "space_group": "P6_3mc", "property": "electric field gradients and quadrupole couplings", "method": {"name": "r²SCAN+rVV10", "program": "dft", "known_error": "In our tests on 74 crystals, 83 quadrupole couplings of various elements lay typically 10% from the measured ones, and within 25% four times in five, though small ones can be far off."}, "notes": ["The gradients are for atoms at rest. Vzz is the tensor's principal value of largest size. A coupling is the size of eQVzz/h, for the isotope's tabulated quadrupole moment Q (Stone, IAEA, INDC(NDS)-0833, 2021)."], "caution": "The crystal's structure or ground state is in some doubt; see the notes after the results.", "structure": {"cell": {"a": 3.238, "c": 12.733}, "sites": [["Mo", "2b", "1/3", "2/3", 0], ["Se", "2b", "1/3", "2/3", 0.367], ["S", "2b", "1/3", "2/3", 0.6195]], "relaxed_in": "r²SCAN+rVV10", "starting_structure": "a calculated one from the Open Quantum Materials Database"}, "values": {"sites": {"Mo": {"Vzz_1e21_V_per_m2": -7.24, "asymmetry": 0.0, "isotope": "95Mo", "quadrupole_coupling_size_MHz": 3.85, "highest_NQR_line_MHz": 1.15}, "Se": {"Vzz_1e21_V_per_m2": -10.9, "asymmetry": 0.0}, "S": {"Vzz_1e21_V_per_m2": -5.27, "asymmetry": 0.0, "Vzz_axis": "along c", "isotope": "33S", "quadrupole_coupling_size_MHz": 8.84, "highest_NQR_line_MHz": 4.42}}}, "ground_state": {"method": "r²SCAN+rVV10", "program": "dft", "energy_above_hull_meV_per_atom": 6, "magnetic_order": "none"}, "notes_on_the_results": {"notes": ["By Löwdin's projections, S's p orbital along the axis of Vzz holds 1.56 electrons, and the two across it 1.40 each on average. These counts move charge from anions to cations, so they compare only between sites with like neighbours, and to about 0.03 electron. In our tests an imbalance of under 0.2 electron followed the gradient poorly.", "The remaining notes are on the crystal's structure and ground state.", "At its size, the gap in r²SCAN+rVV10 is typically 20 to 40% too narrow, by our tests, and can be under half the real one."]}, "run_times": {"this_property": ["r²SCAN+rVV10 single point with electric field gradients (6 atoms, 432 k-points): 8 s on 4 vCPUs (AMD EPYC).", "r²SCAN+rVV10 single point (6 atoms, 432 k-points): 9 s on 4 vCPUs (AMD EPYC).", "Together these used 68 vCPU-seconds."]}}